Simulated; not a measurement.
{"series": "added X (3.5 per nm², or 1/4 for each (1×1) cell of the unreconstructed face), on bare Ag(111)", "what_changes": "the halogen X", "about": "These values are gathered from the members' own records, and the series may have further members that aren't given here. A pair of members is compared in the methods that have both. The methods disagree on it if two put it in opposite orders, each by more than any stated margin, and it's otherwise too close to tell if one is within that margin. Signs are counted likewise. A percentage is null where the mean size is within the margin. Agreement between methods doesn't show that they're right.", "quantities": [{"quantity": "the mean energy of 1/2 X₂(g) → X(surface), in eV", "methods_and_checks": ["r²SCAN+rVV10, on the lowest structures that a search on learned potentials and DFT's relaxations found. A mean or a change counts from the starting surface. RPBE and rev-vdW-DF2 are single points on the r²SCAN+rVV10 structures and lattice, and of those only rev-vdW-DF2 has dispersion. The cell keeps the untreated lattice, so a modified layer can be strained. Energies have no zero-point, thermal or spin–orbit terms, and none is a barrier. Against measurements, r²SCAN+rVV10 overbound atoms on metals by a mean 12% of their bonds (28% for halogens), where RPBE erred by 5%, and its shifts of levels were off by 38%. Both missed our marks."], "members": [{"member": "F", "note": "The added atoms lie on the surface, and break none of its back bonds.", "r²SCAN+rVV10": -2.9, "RPBE": -2.22, "rev-vdW-DF2": -2.53}, {"member": "Cl", "note": "The added atoms lie on the surface, and break none of its back bonds.", "r²SCAN+rVV10": -2.03, "RPBE": -1.25, "rev-vdW-DF2": -1.67}, {"member": "Br", "note": "The added atoms lie on the surface, and break none of its back bonds.", "r²SCAN+rVV10": -1.97, "RPBE": -1.17, "rev-vdW-DF2": -1.62}, {"member": "I", "note": "The added atoms lie on the surface, and break none of its back bonds.", "r²SCAN+rVV10": -1.87, "RPBE": -1.01, "rev-vdW-DF2": -1.55}], "agreement": {"margin": 0.03, "all methods": {"on_each_member's_sign": {"agree": 4, "disagree": 0}, "on_each_pair's_order": {"agree": 6, "disagree": 0}}, "RPBE against r²SCAN+rVV10": {"on_each_member's_sign": {"agree": 4, "disagree": 0}, "on_each_pair's_order": {"agree": 6, "disagree": 0}, "mean_difference": 0.78, "mean_absolute_difference_as_percent_of_the_mean_size": 35.6, "mean_absolute_difference_in_changes_between_members_as_percent_of_their_mean_size": 17.8}, "rev-vdW-DF2 against r²SCAN+rVV10": {"on_each_member's_sign": {"agree": 4, "disagree": 0}, "on_each_pair's_order": {"agree": 6, "disagree": 0}, "mean_difference": 0.35, "mean_absolute_difference_as_percent_of_the_mean_size": 16.0, "mean_absolute_difference_in_changes_between_members_as_percent_of_their_mean_size": 5.1}}}, {"quantity": "the change of the work function, in eV", "methods_and_checks": ["r²SCAN+rVV10, on the lowest structures that a search on learned potentials and DFT's relaxations found. A mean or a change counts from the starting surface. RPBE and rev-vdW-DF2 are single points on the r²SCAN+rVV10 structures and lattice, and of those only rev-vdW-DF2 has dispersion. The cell keeps the untreated lattice, so a modified layer can be strained. Energies have no zero-point, thermal or spin–orbit terms, and none is a barrier. Against measurements, r²SCAN+rVV10 overbound atoms on metals by a mean 12% of their bonds (28% for halogens), where RPBE erred by 5%, and its shifts of levels were off by 38%. Both missed our marks."], "members": [{"member": "F", "r²SCAN+rVV10": 1.07, "RPBE": 1.06, "rev-vdW-DF2": 1.06}, {"member": "Cl", "r²SCAN+rVV10": 1.02, "RPBE": 1.03, "rev-vdW-DF2": 0.92}, {"member": "Br", "r²SCAN+rVV10": 0.82, "RPBE": 0.83, "rev-vdW-DF2": 0.69}, {"member": "I", "r²SCAN+rVV10": 0.45, "RPBE": 0.47, "rev-vdW-DF2": 0.3}], "agreement": {"margin": 0.03, "all methods": {"on_each_member's_sign": {"agree": 4, "disagree": 0}, "on_each_pair's_order": {"agree": 5, "disagree": 0, "too_close_to_tell": 1}}, "RPBE against r²SCAN+rVV10": {"on_each_member's_sign": {"agree": 4, "disagree": 0}, "on_each_pair's_order": {"agree": 5, "disagree": 0, "too_close_to_tell": 1}, "mean_difference": 0.0075, "mean_absolute_difference_as_percent_of_the_mean_size": 1.5, "mean_absolute_difference_in_changes_between_members_as_percent_of_their_mean_size": 4.4}, "rev-vdW-DF2 against r²SCAN+rVV10": {"on_each_member's_sign": {"agree": 4, "disagree": 0}, "on_each_pair's_order": {"agree": 6, "disagree": 0}, "mean_difference": -0.0975, "mean_absolute_difference_as_percent_of_the_mean_size": 11.6, "mean_absolute_difference_in_changes_between_members_as_percent_of_their_mean_size": 21.8}}}, {"quantity": "the energy to take off Ag(g), in eV", "methods_and_checks": ["r²SCAN+rVV10. Each value is one local removal from the lowest structure that a search found, with ligands from within 5 Å. What stays behind was only relaxed, so a value is an upper bound, and can jump by several eV between members with the atom that was within reach and how well its hole heals. All the methods share those structures, so their agreement doesn't make such a jump a trend in etching. None has been checked against a measurement. RPBE and rev-vdW-DF2 are single points on the r²SCAN+rVV10 structures and lattice, and of those only rev-vdW-DF2 has dispersion. The cell keeps the untreated lattice, so a modified layer can be strained. Energies have no zero-point, thermal or spin–orbit terms, and none is a barrier."], "members": [{"member": "F", "note": "Bonds cut: 9 Ag–Ag and 1 Ag–F.", "r²SCAN+rVV10": 3.67, "RPBE": 2.09, "rev-vdW-DF2": 3.14}, {"member": "Cl", "note": "Bonds cut: 9 Ag–Ag and 1 Ag–Cl.", "r²SCAN+rVV10": 3.54, "RPBE": 2.18, "rev-vdW-DF2": 3.09}, {"member": "Br", "note": "Bonds cut: 9 Ag–Ag and 1 Ag–Br.", "r²SCAN+rVV10": 3.53, "RPBE": 2.24, "rev-vdW-DF2": 3.1}, {"member": "I", "note": "Bonds cut: 9 Ag–Ag and 1 Ag–I.", "r²SCAN+rVV10": 3.56, "RPBE": 2.27, "rev-vdW-DF2": 3.13}], "agreement": {"margin": 0.03, "all methods": {"on_each_member's_sign": {"agree": 4, "disagree": 0}, "on_each_pair's_order": {"agree": 0, "disagree": 3, "too_close_to_tell": 3}}, "RPBE against r²SCAN+rVV10": {"on_each_member's_sign": {"agree": 4, "disagree": 0}, "on_each_pair's_order": {"agree": 0, "disagree": 3, "too_close_to_tell": 3}, "mean_difference": -1.38, "mean_absolute_difference_as_percent_of_the_mean_size": 38.6, "mean_absolute_difference_in_changes_between_members_as_percent_of_their_mean_size": 213.6}, "rev-vdW-DF2 against r²SCAN+rVV10": {"on_each_member's_sign": {"agree": 4, "disagree": 0}, "on_each_pair's_order": {"agree": 2, "disagree": 0, "too_close_to_tell": 4}, "mean_difference": -0.46, "mean_absolute_difference_as_percent_of_the_mean_size": 12.9, "mean_absolute_difference_in_changes_between_members_as_percent_of_their_mean_size": 72.7}}}, {"quantity": "the energy to take off AgX(g), in eV", "methods_and_checks": ["r²SCAN+rVV10. Each value is one local removal from the lowest structure that a search found, with ligands from within 5 Å. What stays behind was only relaxed, so a value is an upper bound, and can jump by several eV between members with the atom that was within reach and how well its hole heals. All the methods share those structures, so their agreement doesn't make such a jump a trend in etching. None has been checked against a measurement. RPBE and rev-vdW-DF2 are single points on the r²SCAN+rVV10 structures and lattice, and of those only rev-vdW-DF2 has dispersion. The cell keeps the untreated lattice, so a modified layer can be strained. Energies have no zero-point, thermal or spin–orbit terms, and none is a barrier."], "members": [{"member": "Cl", "note": "Bonds cut: 9 Ag–Ag and 2 Ag–Cl. It had 1 of its 1 ligand already.", "r²SCAN+rVV10": 3.76, "RPBE": 1.81, "rev-vdW-DF2": 3.15}, {"member": "Br", "note": "Bonds cut: 9 Ag–Ag and 2 Ag–Br. It had 1 of its 1 ligand already.", "r²SCAN+rVV10": 3.83, "RPBE": 1.89, "rev-vdW-DF2": 3.23}, {"member": "I", "note": "Bonds cut: 9 Ag–Ag and 2 Ag–I. It had 1 of its 1 ligand already.", "r²SCAN+rVV10": 3.93, "RPBE": 1.92, "rev-vdW-DF2": 3.34}], "agreement": {"margin": 0.03, "all methods": {"on_each_member's_sign": {"agree": 3, "disagree": 0}, "on_each_pair's_order": {"agree": 2, "disagree": 0, "too_close_to_tell": 1}}, "RPBE against r²SCAN+rVV10": {"on_each_member's_sign": {"agree": 3, "disagree": 0}, "on_each_pair's_order": {"agree": 2, "disagree": 0, "too_close_to_tell": 1}, "mean_difference": -1.97, "mean_absolute_difference_as_percent_of_the_mean_size": 51.2, "mean_absolute_difference_in_changes_between_members_as_percent_of_their_mean_size": 41.2}, "rev-vdW-DF2 against r²SCAN+rVV10": {"on_each_member's_sign": {"agree": 3, "disagree": 0}, "on_each_pair's_order": {"agree": 3, "disagree": 0}, "mean_difference": -0.6, "mean_absolute_difference_as_percent_of_the_mean_size": 15.6, "mean_absolute_difference_in_changes_between_members_as_percent_of_their_mean_size": 11.8}}}]}